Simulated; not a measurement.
{"formula": "HfFe4P2", "space_group": "P4_2/mnm", "property": "magnetic moments under pressure", "method": {"name": "r²SCAN, from cells of slightly less and more volume with the shape and atoms relaxed, at 0 K", "program": "dft", "known_error": "In our tests of r²SCAN on three strongly magnetic metals, the net moment's fall with pressure was within 12% of the measured one in two of them, but three times too small in YFe₂, and in 29 crystals whose d ln m/d ln V was 1 or more, another meta-GGA found no magnetic order in half, and typically differed by a factor of two in the rest."}, "notes": ["The values leave out spin–orbit coupling.", "The remaining notes are on the crystal's structure and ground state.", "r²SCAN puts the magnetic metals Cr, Fe and Co too low in energy beside many of their compounds, so one that has been made can seem unstable, most of all where that element is among its competing phases.", "r²SCAN can give a metal moments that are too large, or that the real one lacks, and can choose the wrong order."], "caution": "Some of these results are doubtful; see the notes after them.", "values": {"log_moment_slope_with_log_volume": 1.25, "hydrostatic_bulk_modulus_GPa": 159}, "structure": {"cell": {"a": 6.994, "c": 3.621}, "sites": [["Hf", "2a", 0, 0, 0], ["Fe", "8i", 0.1609, 0.5897, 0], ["P", "4f", 0.2899, 0.2899, 0]], "relaxed_in": "r²SCAN", "starting_structure": "a calculated one, made by putting other elements into a structure from the Materials Project or the Crystallography Open Database and relaxing it with the learned potential PET-OMat"}, "ground_state": {"method": "r²SCAN", "program": "dft", "energy_above_hull_meV_per_atom": 7, "magnetic_order": "ferromagnetic"}, "notes_on_the_results": {"notes": ["With 2% less and more volume (steps of 0.02 in ln V), and the shape and atoms relaxed, in the same magnetic order, the pressure changes by +3.23 and −3.12 GPa, which is a bulk modulus of 159 GPa. Each 1% of volume changes a by 0.46% and c by 0.09%.", "The integral of the spin density's size, which is 1.54 μB per atom, changes by −2.67% when squeezed and by +2.32% when stretched, so d ln m/d ln V is 1.25. The net moment changes by −0.218 and +0.174 μB per formula unit.", "Its elastic constants didn't settle whether the structure is mechanically stable, and these results are for it with its symmetry kept."]}, "run_times": {"this_property": ["r²SCAN relaxation in a fixed cell, 7 runs (14 atoms, 504 k-points, spin-polarised): from 16 s (2 steps) to 94 s (4 steps) on 16 vCPUs, summing to 4.6 min."]}}